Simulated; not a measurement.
{"formula": "TlCaCo2Cl8", "space_group": "P-1", "property": "core-level shift in X-ray photoemission", "of": {"line": "Ca 2p", "reference": "calcium, in space group 225"}, "method": {"name": "r²SCAN without a U or spin–orbit coupling, with a core electron taken out of one atom in a supercell of 48 atoms, and the valence electrons relaxed (ΔSCF). Our own script subtracts the reference crystal's result", "program": "VASP 6.6.1", "known_error": "Our only tests on magnets were ten lines of Fe, Co, Ni, NiO, Co₃Sn₂S₂, CuBi₂O₄ and VN (to which r²SCAN gives moments), of which divalent Cu's lay 1.5 eV below the measured one, and the others from 0.7 below to 0.4 above, while in ionic oxides without moments most lines were about 1 eV too high."}, "notes": ["Counted from the valence band's top, as the known error's measurements of such crystals are too, a shift tells as much of that top as of the atom's charge. Counted from the Fermi level, as most spectra are, the line would lie higher by up to that top's real distance from the conduction band. The top is r²SCAN's, whose error differs between kinds of state, so a small shift between two crystals with unlike tops may be the functional's.", "A positive shift is a higher binding energy than the reference's. The initial-state part is from the level's depth in the ground state, and the screening part is positive where the hole is screened less well than in the reference. Satellites, vibrations and surfaces are left out.", "The level's depth is from the crystal's own cell, and the screening part from two runs of the supercell with the same settings, with the hole and without. There the hole's atom is a species of its own, and the others may have softer PAW files.", "The reference was calculated at its measured structure.", "The remaining notes are on the crystal's structure and ground state.", "In our tests on five chlorides and bromides, the gap in r²SCAN with a U was up to 1.5 eV too narrow.", "r²SCAN+U+rVV10 can choose the wrong magnetic order, or give one to a crystal that really has none."], "caution": "Some of these results are doubtful; see the notes after them.", "values": {"binding_energy_from_the_valence_band_top_eV": 345.3, "binding_energy_shift_eV": -0.9, "initial_state_part_eV": -2.72, "screening_part_eV": 1.82, "counted_from": "the valence band's top", "reference_counted_from": "the Fermi level"}, "structure": {"cell": {"a": 6.291, "b": 6.373, "c": 9.525, "alpha": 71.59, "beta": 72.47, "gamma": 60.49}, "sites": [["Tl", "1a", 0, 0, 0], ["Ca", "1h", 0.5, 0.5, 0.5], ["Co", "2i", 0.2515, 0.2471, 0.2431], ["Cl", "2i", 0.1031, 0.7901, 0.6809], ["Cl", "2i", 0.2013, 0.5749, 0.3142], ["Cl", "2i", 0.3474, 0.303, 0.9965], ["Cl", "2i", 0.4321, 0.0998, 0.672]], "relaxed_in": "r²SCAN+U+rVV10 (U = 2.3 eV on Co)", "starting_structure": "a calculated one from the Alexandria database"}, "ground_state": {"method": "r²SCAN+U+rVV10", "program": "our DFT code", "energy_above_hull_meV_per_atom": 129, "magnetic_order": "antiferromagnetic", "kind_of_order_is_decided_in_this_method": false}, "notes_on_the_results": {"notes": ["The spins were started in the crystal's antiferromagnetic order, but without its U. The reference, calcium, is calculated with no moments allowed, so any shift includes what the moments themselves do.", "The permittivity couldn't be calculated, so the supercell is left charged, with no correction for that. The energies may be too low by 0.1 to 0.3 eV.", "The remaining notes are on the crystal's structure and ground state.", "The crystal's relaxation began in space group R-3 with 12 atoms in the primitive cell, and didn't keep that symmetry.", "The magnetic order is undecided, since the lowest states are too close to rank with confidence."]}, "run_times": {"this_property": ["VASP, r²SCAN ground state with its core levels, 2 runs: 11 s (1 atom, 17×17×17 k-mesh) and 93 min (24 atoms, 192 k-points, spin-polarised) on 16 vCPUs.", "VASP, r²SCAN ΔSCF core-level binding energy from a ground state and a core-hole run, 2 runs: 15 min (27 atoms, 3×3×3 k-mesh) and 74 min (48 atoms, 8 k-points, spin-polarised) on 16 vCPUs (AMD EPYC).", "Together these used 49 vCPU-hours.", "Its runs, timed or not, include those on its reference."]}}